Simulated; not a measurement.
{"formula": "TlCrOsO6", "space_group": "P312", "property": "magnetic ground state among collinear orders", "method": {"name": "r²SCAN", "program": "dft", "known_error": "On oxides and halides that come out as metals without a U in our tests, it told rightly whether a magnet has a net moment or is an antiferromagnet in 25 of 44, and gave moments to 32 of 38 that have no magnetic order. Its competing phases and elements may have used any of our builds. Put on one zero, their energies agreed within 0.13 meV per atom in nine of ten, but about one magnetic run in fifty ended in another state."}, "notes": ["The moments are spins alone, and a site's is that within a sphere whose radius is about 0.4 of its atom's shortest bond. That holds only a third to three quarters of a 4d or 5d ion's spin.", "The values with spin–orbit coupling rest on a further run, with no atom moved and the spins started along c. All the others leave it out.", "Plain r²SCAN's moments in the antiferromagnetic metals that we tested were about right where the measured ones are large, but 1 to 2 μB too high where those are about 2 μB or less. Plain r²SCAN also gives moments, small or large, to many metals that have no magnetic order.", "Without a U, r²SCAN can turn an insulating oxide or halide with moments into a metal.", "The magnetic orders were compared without spin–orbit coupling, which is strong on Os, and can change which is lowest."], "caution": "Some of these results are doubtful; see the notes after them.", "values": {"magnetic_order": "antiferromagnetic", "kind_of_order_is_decided_in_this_method": true, "net_moment_μB_per_formula_unit": 0.0, "site_moments_μB": {"Cr": [2.12, -2.12], "Os": [0.8, -0.8], "O": [0.08, -0.08, 0.0]}, "with_spin_orbit": {"sizes_of_spin_moments_μB": {"Cr": 2.13, "Os": 0.72}}, "without_it_on_the_same_k_points": {"sizes_of_spin_moments_μB": {"Cr": 2.12, "Os": 0.8}}, "list_of_orders": [{"order": "spins opposed in 1/3 of the Cr–Os pairs at 2.96 Å, none of the Cr–Cr pairs at 4.84 Å and all of the Cr–Os pairs at 5.91 Å (0.6 μB on Os)", "energy_meV_per_magnetic_atom": -7.7}, {"order": "spins opposed in 1/3 of the Cr–Os pairs at 2.96 Å, none of the Cr–Cr pairs at 4.84 Å and 2/3 of the Cr–Os pairs at 5.91 Å (0.6 μB on Os)", "energy_meV_per_magnetic_atom": -7.6}, {"order": "spins opposed in 2/3 of the Cr–Os pairs at 2.96 Å, none of the Cr–Cr pairs at 4.84 Å and none of the Cr–Os pairs at 5.91 Å (0.5 μB on Os)", "energy_meV_per_magnetic_atom": -7.1}, {"order": "the ground state's order (spins opposed in 2/3 of the Cr–Os pairs at 2.96 Å, all of the Cr–Cr pairs at 4.84 Å and none of the Cr–Os pairs at 5.91 Å)", "energy_meV_per_magnetic_atom": -2.8}, {"order": "parallel spins (0.6 μB on Os)", "energy_meV_per_magnetic_atom": 0}, {"order": "Cr opposed to Os (spins opposed in all of the Cr–Os pairs at 2.96 Å, none of the Cr–Cr pairs at 4.84 Å and all of the Cr–Os pairs at 5.91 Å) (0.2 μB on Os)", "energy_meV_per_magnetic_atom": 12.7}]}, "structure": {"cell": {"a": 5.109, "c": 4.747}, "sites": [["Tl", "1a", 0, 0, 0], ["Cr", "1d", "1/3", "2/3", 0.5], ["Os", "1f", "2/3", "1/3", 0.5], ["O", "6l", 0.3723, 0.0028, 0.7212]], "relaxed_in": "r²SCAN", "starting_structure": "a calculated one from the Alexandria database"}, "ground_state": {"method": "r²SCAN", "program": "dft", "energy_above_hull_meV_per_atom": 94}, "notes_on_the_results": {"notes": ["By their coarse meshes of k-points, the list's energies can be several meV off.", "Spins are opposed in 2/3 of the Cr–Os pairs at 2.95 Å. The spins form (101) layers 1.1 to 2.2 Å apart, two up and two down.", "This is the lowest state found from 19 collinear starts. The list's distances and energies, per Cr or Os atom, are from rougher runs with fewer k-points, on the structure relaxed from parallel spins. With the two compared states relaxed and with the full k-points, this state lies 25 meV per Cr or Os atom below parallel spins. The order that is lowest in the list has no final run to set against this one, so the pattern of the opposed spins is in doubt. The list leaves out further states, from −5.0 up.", "By our own fit to the orders' energies, the couplings compete. So a non-collinear order, which this search leaves out, may be lower on the undistorted crystal, although this order's distortion can make up for that.", "In its magnetic order, a distortion strains the crystal by up to 0.5% and shifts atoms by up to 0.01 Å, which is averaged out in the structure that is given. Before that averaging, Cr has 6 O (4 at 1.93 and 2 at 1.95 Å)."]}}